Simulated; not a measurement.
{"formula": "Y2MnIr4P3", "space_group": "P-4m2", "property": "plasma frequency and Fermi velocity", "method": {"name": "r²SCAN", "program": "The DFT code and BoltzTraP2 26.3.1", "known_error": "In our tests on 28 metals, its plasma frequencies missed the measured ones by 13% in the median and were mostly too high, most of all in the magnets Fe and FeSn, at 1.7 and 2.6 times the measured."}, "notes": ["BoltzTraP2 interpolated the bands from 175 irreducible k-points. The sums over the Fermi surface are at 300 K, without spin–orbit coupling. The plasma frequency is Drude's, unscreened. All electrons are taken to have one mean free path λ, which isn't calculated. Correlations that make electrons heavier are left out.", "These are the figures of the magnetic order that is given, and can change much with that order.", "The remaining notes are on the crystal's structure and ground state.", "r²SCAN can give a metal moments that are too large, or that the real one lacks, and can choose the wrong order."], "structure": {"cell": {"a": 4.037, "c": 9.913}, "sites": [["Y", "2g", 0, 0.5, 0.2515], ["Mn", "1a", 0, 0, 0], ["Ir", "1c", 0.5, 0.5, 0.5], ["Ir", "1d", 0, 0, 0.5], ["Ir", "2g", 0, 0.5, 0.8668], ["P", "1b", 0.5, 0.5, 0], ["P", "2g", 0, 0.5, 0.6379]], "relaxed_in": "r²SCAN", "starting_structure": "a calculated one from the Alexandria database"}, "values": {"plasma_frequency_eV": 2.09, "rms_fermi_velocity_1e5_m_per_s": 2.75, "resistivity_times_mean_free_path_1e-16_ohm_m2": 35.1, "lowest_plasma_frequency_eV": 1.65, "highest_plasma_frequency_eV": 2.28, "resistivity_times_mean_free_path_along_best_axis_1e-16_ohm_m2": 31.4, "resistivity_times_mean_free_path_along_worst_axis_1e-16_ohm_m2": 45.7}, "ground_state": {"method": "r²SCAN", "program": "dft", "energy_above_hull_meV_per_atom": 46, "magnetic_order": "antiferromagnetic"}, "notes_on_the_results": {"notes": ["The plasma frequency is 2.28 eV in the ab plane and 1.65 along c, with a root mean square of 2.09. On their own k-mesh, these sums have 0.36 states per eV and atom at the Fermi level.", "The resistivity times λ is 31.4 × 10⁻¹⁶ Ω m² in the ab plane and 45.7 along c, with a harmonic mean of 35.1."]}, "run_times": {"this_property": ["r²SCAN single point with band energies, 5 runs (20 atoms, 288 k-points, spin-polarised): from 46 s (bands at 32 k-points) to 2.8 min (bands at 320 k-points) on 16 vCPUs (AMD EPYC), summing to 8.4 min.", "BoltzTraP2, band interpolation and Boltzmann transport, 3 runs (20 atoms, 12 bands): from 3 s (32 irreducible k-points) to 5 s (175 irreducible k-points) on 4 vCPUs (Intel Xeon), summing to 11 s.", "Together these used 2.3 vCPU-hours."]}}